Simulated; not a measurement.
{"formula": "La2Co2Al2C", "space_group": "C2/m", "property": "orbital make-up of the electronic states", "method": {"name": "r²SCAN, with Löwdin's projections of the states", "program": "our DFT code", "known_error": "In our tests on 61 crystals, our DFT code and VASP agreed within 0.05 eV on a centre and 1 point on a share nine times in ten, but another choice of orbitals often changes a share by 10 to 60% of itself, and typically moves a centre by 0.1 eV, or by 0.3 for an early metal's d and 0.7 for a metal's p."}, "notes": ["Our DFT code projects the states on free atoms' orbitals, made orthogonal by Löwdin's method, and our own script averages over energy, so counts and shares are approximate.", "A shell's centre is the mean energy of the middle 80% of its filled states, over all its element's atoms, and its marks are the means around their 10% and 90% points. Its count includes its share of the bonds, so a formally empty shell has one too.", "Energies are from the Fermi level, and states are counted down to −12 eV, or −17 for La 5d, Al 3p and C 2p. A shell may have gaps between its marks, so its centre is a mean and needn't be a level. Weight in a distant band can pull a mark far out, and the centre too.", "Densities of states are of both spins, and are converged to about 5%, except beside narrow peaks and in dips. Those at the Fermi level are averaged over about 0.1 eV, so beside a steep edge they take in its tail.", "The rest of the states lies in shells that aren't named, such as most elements' outer s, or in no orbital, as between the atoms. Most metals' empty p shells aren't projected on, so their neighbours' counts and shares take in part of that weight.", "The d shell of La is wide enough to take in part of the neighbours' states, so its weight in the filled states and at the Fermi level can be too high.", "The f shell of La is empty in the free atom, so its count is mixed in from other states, and its weight in the filled states and at the Fermi level depends much on the projection.", "The remaining notes are on the crystal's structure and ground state.", "r²SCAN puts the magnetic metals Cr, Fe and Co too low in energy beside many of their compounds, so one that has been made can seem unstable, most of all where that element is among its competing phases.", "r²SCAN can give a metal moments that are too large, or that the real one lacks, and can choose the wrong order."], "caution": "The crystal's structure or ground state is in some doubt; see the notes after the results.", "structure": {"cell": {"a": 11.394, "b": 4.186, "c": 7.342, "beta": 130.44}, "sites": [["La", "4i", 0.4456, 0, 0.7071], ["Co", "4i", 0.1854, 0, 0.0881], ["Al", "4i", 0.1797, 0, 0.7554], ["C", "2a", 0, 0, 0]], "relaxed_in": "r²SCAN", "starting_structure": "a calculated one from the Alexandria database"}, "values": {"filled_shells": {"La 5d": {"electrons_per_atom": 2.2, "centre_eV": -2.37, "lower_mark_eV": -6.6, "upper_mark_eV": -0.5}, "La 4f": {"electrons_per_atom": 0.2, "centre_eV": -1.9, "lower_mark_eV": -4.9, "upper_mark_eV": -0.4}, "Co 3d": {"electrons_per_atom": 7.8, "centre_eV": -2.23, "lower_mark_eV": -4.2, "upper_mark_eV": -1.0}, "Al 3p": {"electrons_per_atom": 2.2, "centre_eV": -2.12, "lower_mark_eV": -5.0, "upper_mark_eV": -0.6}, "C 2p": {"electrons_per_atom": 3.1, "centre_eV": -3.73, "lower_mark_eV": -5.2, "upper_mark_eV": -1.4}}, "states_at_the_fermi_level_per_eV_per_atom": 0.44, "mean_states_per_eV_per_atom_in_ranges_from_the_fermi_level": {"−1.5 to 0 eV": 0.76, "−0.3 to 0 eV": 0.38, "0 to 0.3 eV": 0.55, "0 to 1.5 eV": 0.7}, "shares_at_the_fermi_level_percent": {"La 5d": 32, "Co 3d": 31, "Al 3p": 21, "C 2p": 5, "La 4f": 4, "the rest": 8}, "states_at_the_fermi_level_per_eV_per_atom_of_its_element": {"La 5d": 0.49, "La 4f": 0.057, "Co 3d": 0.48, "Al 3p": 0.31, "C 2p": 0.14}}, "ground_state": {"method": "r²SCAN", "program": "our DFT code", "energy_above_hull_meV_per_atom": 55, "magnetic_order": "antiferromagnetic"}, "notes_on_the_results": {"notes": ["Within 1.5 eV of the Fermi level the density of states, per eV and atom and averaged over about 0.1 eV, is highest (1.16) at −1.30 eV. It stays above half of that from −2.98 to −0.58 eV, which reaches beyond those 1.5 eV. Within 1.5 eV of the Fermi level it is lowest (0.34) at −0.20 eV.", "The remaining notes are on the crystal's structure and ground state.", "In its magnetic order, a distortion strains the crystal by up to 0.8% and shifts atoms by up to 0.03 Å, which is averaged out in the structure that is given."]}, "run_times": {"this_property": ["Our DFT code, r²SCAN single point with density of states (14 atoms, 245 k-points, 1,296-point k-mesh for the density of states, spin-polarised): 5.2 min on 16 vCPUs (AMD EPYC)."]}}